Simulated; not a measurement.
{"formula": "Nb2VGa2", "space_group": "P4/mbm", "property": "relaxed structure and formation energy", "method": {"name": "r²SCAN", "program": "dft", "known_error": "On magnetic metals in our tests, it missed measured formation enthalpies by 0.08 eV per atom and volumes by 2% on average. Its competing phases and elements may have used any of our builds. Put on one zero, their energies agreed within 0.13 meV per atom in nine of ten, but about one magnetic run in fifty ended in another state."}, "notes": ["A learned potential took the relaxation's first steps, and DFT finished it. No distortion of lower symmetry was looked for, except any that an order of spins or orbitals brings, so the crystal may be unstable against one.", "The hull is built from a list of measured and predicted phases of these elements, in the same method. Most of those were relaxed by a learned potential and then loosely by DFT, which in a few left the potential's cell as it was.", "In our tests the cohesive energies of 22 transition metals missed by 0.4 eV per atom on average, and a compound carries its elements' errors in proportion.", "The states at the Fermi level are averaged over about 0.1 eV.", "The formation energy is relative to bcc Nb, bcc V and α-Ga.", "Our list of phases has no other structure of this formula, so none was compared.", "r²SCAN can give a metal moments that are too large, or that the real one lacks, and can choose the wrong order."], "caution": "Some of these results are doubtful; see the notes after them.", "structure": {"cell": {"a": 6.699, "c": 3.562}, "sites": [["Nb", "4g", 0.174, 0.674, 0], ["V", "2b", 0, 0, 0.5], ["Ga", "4h", 0.3708, 0.8708, 0.5]], "relaxed_in": "r²SCAN", "before_relaxation": {"source": "a calculated one from the Alexandria database", "space_group": "P4/mbm", "cell": {"a": 6.736, "c": 3.578}, "sites": [["Nb", "4g", 0.1737, 0.6737, 0], ["V", "2b", 0, 0, 0.5], ["Ga", "4h", 0.3701, 0.8701, 0.5]]}}, "values": {"formation_energy_eV_per_atom": -0.346, "energy_above_hull_meV_per_atom": 51, "cohesive_energy_eV_per_atom": 4.99, "band_gap_eV": 0.0, "states_at_fermi_level_per_eV_per_atom": 0.44, "unenhanced_sommerfeld_coefficient_mJ_per_K2_per_mol_of_atoms": 1.04, "density_g_per_cm3": 7.82, "volume_Å3_per_atom": 15.98, "magnetic_order": "ferromagnetic", "kind_of_order_is_decided_in_this_method": false, "net_moment_μB_per_formula_unit": 0.3, "dimensions_of_bonding": 3, "is_polar": false, "nearest_neighbours_Å": {"Ga–Ga": 2.45, "Nb–Ga": 2.58, "V–Ga": 2.63}, "neighbours": {"Nb": "6 Ga (2 at 2.58 and 4 at 2.72 Å), 4 V at 3.05 Å and 7 Nb (1 at 3.30, 4 at 3.50 and 2 at 3.56 Å)", "V": "4 Ga at 2.63 Å and 8 Nb at 3.05 Å [distorted cuboctahedron]", "Ga": "1 Ga at 2.45 Å, 6 Nb (2 at 2.58 and 4 at 2.72 Å) and 2 V at 2.63 Å"}, "shortest_distances_of_other_pairs_Å": {"V–V": 3.56}, "lowest_mixture_of_other_formulas": [{"formula": "Nb3Ga2", "space_group": "P4/mbm", "share_of_atoms": 0.667, "formation_energy_eV_per_atom": -0.449, "structure_is_from": "the Materials Project"}, {"formula": "VGa", "space_group": "P4/mmm", "share_of_atoms": 0.2, "formation_energy_eV_per_atom": -0.301, "structure_is_by_analogy": true}, {"formula": "V3Ga", "space_group": "Fm-3m", "share_of_atoms": 0.133, "formation_energy_eV_per_atom": -0.278, "structure_is_from": "our own calculations"}], "energy_above_that_mixture_meV_per_atom": 51}, "notes_on_the_results": {"notes": ["The magnetic order is undecided, since the lowest states are too close to rank with confidence."]}, "run_times": {"relaxation_and_ground_state": ["The learned potential PET-OMat, first guess at the structure, which DFT may not use (10 atoms): 12 s on 4 vCPUs (AMD EPYC).", "r²SCAN single point, 5 runs: from 8 s (10 atoms, 192 k-points, light settings) to 34 s (20 atoms, 96 k-points, spin-polarised, light settings) on 4 vCPUs (AMD EPYC), summing to 85 s.", "r²SCAN single point, 7 runs (spin-polarised): from 15 s (20 atoms, 96 k-points, light settings) to 70 s (20 atoms, 288 k-points) on 16 vCPUs, summing to 4.0 min.", "r²SCAN relaxation, 3 runs (spin-polarised): from 14 s (10 atoms, 224 k-points, 4 steps) to 52 s (20 atoms, 288 k-points, 5 steps) on 16 vCPUs (AMD EPYC), summing to 2.0 min.", "r²SCAN single point, 2 runs (spin-polarised, light settings): 66 s (10 atoms, 192 k-points) and 67 s (20 atoms, 96 k-points) on 4 vCPUs (AMD EPYC).", "r²SCAN single point (20 atoms, 96 k-points, spin-polarised, light settings): 38 s on 16 vCPUs (AMD EPYC).", "r²SCAN single point with band energies (10 atoms, 576 k-points, bands at 158 k-points, spin-polarised): 22 s on 16 vCPUs (AMD EPYC).", "Together these used 2.1 vCPU-hours."]}}